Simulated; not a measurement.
{"formula": "BiSc3Te2", "space_group": "Immm", "property": "band gap", "method": {"name": "HSE06, without phonons or spin–orbit coupling", "program": "dft", "known_error": "In our tests HSE06 closed several narrow gaps, of up to 0.3 eV, and an optical one of 0.75 eV. A zero can also be false where the real crystal has a lower symmetry."}, "notes": ["The calculation keeps the crystal's symmetry, so it could miss a gap that needs orbitals or charges to order, or atoms to pair."], "structure": {"cell": {"a": 4.172, "b": 5.901, "c": 12.519}, "sites": [["Bi", "2a", 0, 0, 0], ["Sc", "2d", 0.5, 0, 0.5], ["Sc", "4j", 0.5, 0, 0.1669], ["Te", "4i", 0, 0, 0.3334]], "relaxed_in": "r²SCAN+rVV10", "starting_structure": "a calculated one from the Alexandria database"}, "values": {"band_gap_eV": 0.0, "band_gap_with_spin_orbit_eV": null}, "ground_state": {"method": "r²SCAN+rVV10", "program": "dft", "energy_above_hull_meV_per_atom": 49, "band_gap_eV": 0.0, "band_gap_with_spin_orbit_eV": 0.0, "magnetic_order": "none"}, "notes_on_the_results": {"notes": ["HSE06 with spin–orbit coupling wasn't run, since so plain a metal would have no gap with it either."]}, "run_times": {"this_property": ["HSE06 single point with band energies (6 atoms, 135 k-points, bands at 8 k-points): 2.0 min on 16 vCPUs (AMD EPYC)."]}}